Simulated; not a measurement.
{"formula": "BaSr4O5", "space_group": "C2/m", "property": "core-level shift in X-ray photoemission", "of": {"line": "Ba 3d", "reference": "barium, in space group 229"}, "method": {"name": "r²SCAN without spin–orbit coupling, with a core electron taken out of one atom in a supercell of 50 atoms, and the valence electrons relaxed (ΔSCF). Our own script subtracts the reference crystal's result", "program": "VASP 6.6.1, with our DFT code and pydefect 0.10.1 for a charged supercell's images", "known_error": "In our tests on 16 lines of oxides with a gap, 11 shifts were 0.4 to 1.5 eV above the measured ones, by 1.1 on average, and the others, which were Ti's and those of the narrow-gap Bi₂O₂Se, were up to 0.8 below them."}, "notes": ["The hole leaves the supercell charged. The screening part includes a correction of +0.59 eV for its periodic images, with the electrons' permittivity of 3.6 that our DFT code gives in r²SCAN.", "Counted from the valence band's top, as the known error's measurements of such crystals are too, a shift tells as much of that top as of the atom's charge. Counted from the Fermi level, as most spectra are, the line would lie higher by up to that top's real distance from the conduction band. The top is r²SCAN's, whose error differs between kinds of state, so a small shift between two crystals with unlike tops may be the functional's.", "A positive shift is a higher binding energy than the reference's. The initial-state part is from the level's depth in the ground state, and the screening part is positive where the hole is screened less well than in the reference. Satellites, vibrations and surfaces are left out.", "The level's depth is from the crystal's own cell, and the screening part from two runs of the supercell with the same settings, with the hole and without. There the hole's atom is a species of its own, and the others may have softer PAW files.", "The reference was calculated at its measured structure.", "The remaining notes are on the crystal's structure and ground state.", "The gap in r²SCAN is typically 20 to 30% too narrow, by our tests."], "values": {"binding_energy_from_the_valence_band_top_eV": 777.65, "binding_energy_shift_eV": -2.85, "initial_state_part_eV": -4.6, "screening_part_eV": 1.74, "counted_from": "the valence band's top", "reference_counted_from": "the Fermi level"}, "structure": {"cell": {"a": 12.295, "b": 3.698, "c": 9.095, "beta": 119.55}, "sites": [["Ba", "2a", 0, 0, 0], ["Sr", "4i", 0.1982, 0, 0.7963], ["Sr", "4i", 0.399, 0, 0.5952], ["O", "2c", 0, 0, 0.5], ["O", "4i", 0.2038, 0, 0.309], ["O", "4i", 0.3943, 0, 0.108]], "relaxed_in": "r²SCAN", "starting_structure": "a calculated one from the Alexandria database"}, "ground_state": {"method": "r²SCAN", "program": "our DFT code", "energy_above_hull_meV_per_atom": 17, "magnetic_order": "none"}, "run_times": {"this_property": ["Our DFT code, r²SCAN DFPT permittivity and Born charges with their ground state (10 atoms, 54 k-points, further k-points of its own for the field's response): 12 s on 16 vCPUs (Intel Xeon).", "pydefect, image-charge correction: 2 s on 4 vCPUs (AMD EPYC).", "Its runs, timed or not, include those on its reference."]}}